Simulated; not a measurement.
{"formula": "GdAuTe2", "space_group": "P-42_1m", "property": "effective masses", "method": {"name": "r²SCAN+rVV10 without spin–orbit coupling or phonons, as the bare bands' conductivity masses, averaged over each edge's carriers at 300 K", "program": "The DFT code and BoltzTraP2 26.3.1", "known_error": "We have no test on magnets, whose masses depend strongly on the functional."}, "notes": ["A carrier's mass is the harmonic mean over directions.", "The distance to the next band is the least at one k-point, among the states within 0.1 eV of the edge.", "Spin–orbit coupling on its heavy atoms can change the masses markedly.", "The moments are held in their order, which a real crystal may have lost at 300 K. Another order, even of nearly the same energy, can halve or double a heavy mass.", "The remaining notes are on the crystal's structure and ground state.", "Without spin–orbit coupling, a narrow gap in r²SCAN+rVV10 of a compound of Sb, Te, Hg or Tl can be too wide as well as too narrow.", "With spin–orbit coupling a gap in r²SCAN+rVV10 is usually too narrow, so it needn't be nearer the real one than the gap without.", "r²SCAN+rVV10 can choose the wrong magnetic order, or give one to a crystal that really has none."], "caution": "Some of these results are doubtful; see the notes after them.", "structure": {"cell": {"a": 6.829, "c": 4.93}, "sites": [["Gd", "2c", 0, 0.5, 0.1729], ["Au", "2a", 0, 0, 0], ["Te", "4e", 0.1998, 0.6998, 0.6994]], "relaxed_in": "r²SCAN+rVV10", "starting_structure": "a calculated one from the Alexandria database"}, "values": {"electron_mass_mₑ": 0.28, "electron_masses_by_direction_mₑ": {"in the ab plane": 0.22, "along c": 0.62}, "electron_density_of_states_mass_mₑ": 0.29, "effective_density_of_conduction_states_at_300_K_per_cm3": 3.9e+18, "distance_to_the_next_conduction_band_of_its_spin_eV": 0.79, "hole_mass_mₑ": 0.43, "hole_masses_by_direction_mₑ": {"in the ab plane": 0.4, "along c": 0.5}, "hole_density_of_states_mass_mₑ": 0.76, "effective_density_of_valence_states_at_300_K_per_cm3": 1.7e+19, "distance_to_the_next_valence_band_of_its_spin_eV": 0.0}, "ground_state": {"method": "r²SCAN+rVV10", "program": "dft", "energy_above_hull_meV_per_atom": 59, "magnetic_order": "antiferromagnetic", "kind_of_order_is_decided_in_this_method": false}, "notes_on_the_results": {"notes": ["Two bands of one spin meet at the valence top, to within 5 meV.", "The gap of these bands, 0.50 eV, is well under HSE06's, 0.87, so a light band's mass is probably too light.", "The magnetic cell is twice as large as the crystal's primitive cell. That folds the bands, so the next band can be the same one, brought from another wavevector.", "The remaining notes are on the crystal's structure and ground state.", "The magnetic order is undecided, since the lowest states are too close to rank with confidence.", "The gap depends on the order: in r²SCAN+rVV10 and on the same k-points, another state, with a net moment of 7.0 μB per formula unit, has a gap that is 0.14 eV narrower.", "The ground state's band edges weren't searched for again with spin–orbit coupling, so its gap with that may be too wide."]}, "run_times": {"this_property": ["r²SCAN+rVV10 single point with band energies, 6 runs (16 atoms, 90 k-points, spin-polarised): from 90 s (bands at 39 k-points) to 8.1 min (bands at 320 k-points) on 16 vCPUs, summing to 28 min.", "BoltzTraP2, band interpolation and Boltzmann transport (16 atoms, 8 bands, 734 irreducible k-points): 18 s on 4 vCPUs (Intel Xeon).", "Together these used 7.6 vCPU-hours."]}}